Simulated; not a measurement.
{"formula": "KSnBi", "space_group": "P6_3mc", "property": "band gap", "method": {"name": "HSE06, without phonons or spin–orbit coupling, but for the values that name the coupling", "program": "dft", "known_error": "In our tests on 27 semiconductors to which it gave under 1 eV, HSE06 missed the measured gap by 0.2 eV on average."}, "notes": ["HSE06's band edges were sought on its k-mesh, at points where the ground state's bands lie at or near their edges, and where its own levels pointed to a narrower gap. So a place that symmetry doesn't fix is usually taken from those bands, and is only rough.", "The change that spin–orbit coupling makes to the gap is from HSE06 made self-consistent with it.", "Coordinates of k are in the reciprocal axes of the conventional cell."], "caution": "Some of these results are doubtful; see the notes after them.", "structure": {"cell": {"a": 4.489, "c": 12.977}, "sites": [["K", "2b", "1/3", "2/3", 0], ["Sn", "2a", 0, 0, 0.1946], ["Bi", "2b", "1/3", "2/3", 0.3083]], "relaxed_in": "r²SCAN+rVV10", "starting_structure": "a calculated one from the Alexandria database"}, "values": {"band_gap_eV": 0.14, "gap_type": "indirect", "valence_top_at": "near k = (0.04, 0.01, 0)", "conduction_bottom_at": "Γ", "least_direct_gap_eV": 0.25, "least_direct_gap_at": "near k = (0.03, 0, 0)", "band_gap_with_spin_orbit_eV": 0.12, "least_direct_gap_with_spin_orbit_eV": 0.2}, "ground_state": {"method": "r²SCAN+rVV10", "program": "dft", "energy_above_hull_meV_per_atom": 0, "band_gap_eV": 0.12, "band_gap_with_spin_orbit_eV": 0.0, "magnetic_order": "none"}, "notes_on_the_results": {"notes": ["At their nearest, the two edges' k-points lie 0.08 Å⁻¹ apart.", "In so narrow a gap the coupling may have inverted the bands, which this calculation doesn't check."]}, "run_times": {"this_property": ["HSE06 single point with band energies, 5 runs (6 atoms, 108 k-points): from 26 s (bands at 3 k-points) to 77 s (bands at 13 k-points) on 16 vCPUs (Intel Xeon), summing to 5.0 min.", "HSE06+SOC single point with band energies, 5 runs (6 atoms, 108 k-points): from 5.5 min (bands at 3 k-points) to 13 min (bands at 13 k-points) on 16 vCPUs (Intel Xeon), summing to 46 min.", "Together these used 14 vCPU-hours."]}}